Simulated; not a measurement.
{"formula": "Fe(H2PO4)3", "space_group": "R-3c", "property": "lattice thermal conductivity", "of": {"temperature_K": 600}, "method": {"name": "the phonons' Boltzmann equation by relaxation times, with three-phonon and isotope scattering but none by spins, and wave-like tunnelling between branches, on forces from r²SCAN+U", "program": "The DFT code and phono3py 4.13, with our own scripts for the force constants", "known_error": "In our tests near 300 K, some in PBEsol, crystals that were too anharmonic for this method or had imaginary modes came out at 0.3 to 4 times the measured value."}, "notes": ["The crystal is taken as perfectly ordered, and any mixing of its elements on one kind of site, as in a solid solution, would usually lower the conductivity, and greatly if their masses differ widely.", "The forces are those of the antiferromagnetic state that was calculated, at 0 K. Heat that the spins carry is left out, and so is their scattering of phonons. That scattering would lower the lattice's part, above all where the spins are disordered. In our test at 300 K, MnF₂, MnO and MnTe, and NiO and Fe₂O₃ with a U, came out at 0.7 to 1.4 times their measured conductivities, but Cr₂O₃ at 3.4 times.", "Hydrogen's zero-point motion is large, and its effect on the force constants is left out. An element's sites are numbered in the order in which the structure lists them.", "The remaining notes are on the crystal's structure and ground state.", "In our tests on oxides, the gap in r²SCAN with a U missed measured ones by 0.5 eV on average, and was about as often too wide as too narrow.", "r²SCAN+U can choose the wrong magnetic order, or give one to a crystal that really has none."], "caution": "Some of these results are doubtful; see the notes after them.", "values": {"conductivity_W_per_m_K": null}, "structure": {"cell": {"a": 9.043, "c": 22.833}, "sites": [["Fe", "6b", 0, 0, 0], ["H", "36f", 0.1398, 0.2626, 0.386], ["P", "18e", 0.4537, 0, 0.25], ["O", "36f", 0.0634, 0.4235, 0.5369], ["O", "36f", 0.0546, 0.2017, 0.0516]], "relaxed_in": "r²SCAN+U (U = 2.5 eV on Fe)", "starting_structure": "a calculated one from the Materials Project"}, "ground_state": {"method": "r²SCAN+U", "program": "dft", "energy_above_hull_meV_per_atom": 22, "magnetic_order": "antiferromagnetic"}, "notes_on_the_results": {"notes": ["The conductivity isn't settled, since the fitted force constants give imaginary phonons, among them one of 17i cm⁻¹ at Γ, with 84% of its kinetic energy on O (83% on O1), so the crystal may be unstable at 0 K in this method, though the error from the fit or the k-points can be as large in a soft mode.", "With the imaginary modes simply left out, phono3py gives 8.1 W/(m K) at 600 K, as a mean over directions, with principal values from 7.6 to 8.4. That is by relaxation times and tunnelling, and without four-phonon scattering. It may be far off, and counts as no value. In our test in DFT, five real crystals with modes of up to 110i cm⁻¹ came out at 0.3 to 1.9 times their measured conductivities.", "Its harmonic spectrum, by frozen waves, leaves it unsettled whether any mode is imaginary. The lowest came out at 19i cm⁻¹ at Γ.", "The remaining notes are on the crystal's structure and ground state.", "The crystal's relaxation moved far from the starting structure."]}, "run_times": {"this_property": ["Drawing of randomly displaced supercells: 4 s on 4 vCPUs (AMD EPYC).", "r²SCAN+U single point, 36 runs (spin-polarised): from 17 s (132 atoms, 2 k-points) to 98 s (220 atoms, 4 k-points) on 16 vCPUs (AMD EPYC), summing to 25 min.", "PBEsol+U single point (44 atoms, 16 k-points, spin-polarised): 15 s on 4 vCPUs (AMD EPYC).", "PBEsol+U single point (44 atoms, 108 k-points, spin-polarised): 17 s on 16 vCPUs (AMD EPYC).", "PBEsol+U relaxation (44 atoms, 16 k-points, spin-polarised, 7 steps): 16 s on 16 vCPUs (AMD EPYC).", "PBEsol+U single point with band energies, 2 runs (44 atoms, 108 k-points, spin-polarised): 27 s (bands at 21 k-points) and 30 s (bands at 35 k-points) on 16 vCPUs (AMD EPYC).", "PBEsol+U DFPT permittivity and Born charges with their ground state (44 atoms, 3×3×3 k-mesh, further k-points of its own for the field's response, spin-polarised): 51 s on 16 vCPUs (AMD EPYC).", "phono3py, harmonic phonons, after a fit of force constants to given forces (44 atoms, 225 q-points): 1.7 min on 16 vCPUs (AMD EPYC).", "phono3py, phonon Boltzmann transport by relaxation times with three-phonon scattering, after a fit of force constants to given forces (44 atoms, 225 q-points): 7.9 min on 16 vCPUs (AMD EPYC).", "Together these used 10 vCPU-hours."]}}